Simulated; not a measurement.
{"formula": "Y2AlSn", "space_group": "P2_1/m", "property": "plasma frequency and Fermi velocity", "method": {"name": "r²SCAN", "program": "The DFT code and BoltzTraP2 26.3.1", "known_error": "In our tests on 28 metals, its plasma frequencies missed the measured ones by 13% in the median and were mostly too high, most of all in the magnets Fe and FeSn, at 1.7 and 2.6 times the measured."}, "notes": ["BoltzTraP2 interpolated the bands from 2035 irreducible k-points. The sums over the Fermi surface are at 300 K, without spin–orbit coupling. The plasma frequency is Drude's, unscreened. All electrons are taken to have one mean free path λ, which isn't calculated. Correlations that make electrons heavier are left out."], "structure": {"cell": {"a": 6.037, "b": 4.18, "c": 8.774, "beta": 107.6}, "sites": [["Y", "2e", 0.2008, 0.25, 0.428], ["Y", "2e", 0.7149, 0.25, 0.9333], ["Al", "2e", 0.1286, 0.25, 0.7903], ["Sn", "2e", 0.6275, 0.25, 0.2901]], "relaxed_in": "r²SCAN", "starting_structure": "a calculated one from the Alexandria database"}, "values": {"plasma_frequency_eV": 3.04, "rms_fermi_velocity_1e5_m_per_s": 3.74, "resistivity_times_mean_free_path_1e-16_ohm_m2": 20.9, "lowest_plasma_frequency_eV": 1.74, "highest_plasma_frequency_eV": 4.34, "resistivity_times_mean_free_path_along_best_axis_1e-16_ohm_m2": 10.5, "resistivity_times_mean_free_path_along_worst_axis_1e-16_ohm_m2": 62.6}, "ground_state": {"method": "r²SCAN", "program": "dft", "energy_above_hull_meV_per_atom": 58, "magnetic_order": "none"}, "notes_on_the_results": {"notes": ["The plasma frequency is 4.34 eV along b, 2.43 at 12° from a and 1.74 at 12° from the normal to the ab plane, with a root mean square of 3.04. On their own k-mesh, these sums have 0.67 states per eV and atom at the Fermi level.", "The resistivity times λ is 10.5 × 10⁻¹⁶ Ω m² along b, 31.4 at 10° from a and 62.6 at 10° from the normal to the ab plane, with a harmonic mean of 20.9."]}, "run_times": {"this_property": ["r²SCAN single point with band energies, 7 runs (8 atoms, 240 k-points): from 6 s (bands at 320 k-points) to 22 s (bands at 270 k-points) on 16 vCPUs, summing to 87 s.", "BoltzTraP2, band interpolation and Boltzmann transport, 4 runs (8 atoms, 5 bands): from 3 s (105 irreducible k-points) to 16 s (2,035 irreducible k-points) on 4 vCPUs (Intel Xeon), summing to 26 s.", "Together these used 25 vCPU-minutes."]}}